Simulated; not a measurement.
{"formula": "BaPaMoO6", "space_group": "P-31c", "property": "relaxed structure and formation energy", "method": {"name": "r²SCAN", "program": "dft", "known_error": "On compounds of Pa to Cm in our tests, with or without rVV10, it missed over 50 measured formation enthalpies by 0.07 to 0.08 eV per atom and 147 volumes by 2.2% on average. Its competing phases and elements may have used any of our builds. Put on one zero, their energies agreed within 0.13 meV per atom in nine of ten, but about one magnetic run in fifty ended in another state."}, "notes": ["A learned potential took the relaxation's first steps, and DFT finished it. No distortion of lower symmetry was looked for, except any that an order of spins or orbitals brings, so the crystal may be unstable against one.", "The values with spin–orbit coupling rest on a further run, with no atom moved and the spins started along c. All the others leave it out. With Pa to Cm we haven't tested the coupling's effect on the formation energy against measurement, and it can differ much between functionals and between programs.", "The hull is built from a list of measured and predicted phases of these elements, in the same method. Most of those were relaxed by a learned potential and then loosely by DFT, which in a few left the potential's cell as it was.", "In our tests the cohesive energies of 22 transition metals missed by 0.4 eV per atom on average, and a compound carries its elements' errors in proportion.", "In our tests the cohesive energies of Th to Cm missed by up to 1 eV per atom.", "The formation energy is relative to bcc Ba, tetragonal Pa, bcc Mo and O₂ molecules.", "Our list of phases has no other structure of this formula, so none was compared.", "Few compounds of Pa have been made, so a missing competing phase is likelier than usual.", "Protactinium has no stable isotope, so this crystal is radioactive.", "r²SCAN can choose the wrong magnetic order, or give one to a crystal that really has none."], "caution": "Some of these results are doubtful; see the notes after them.", "structure": {"cell": {"a": 5.638, "c": 11.075}, "sites": [["Ba", "2b", 0, 0, 0], ["Pa", "2c", "1/3", "2/3", 0.25], ["Mo", "2d", "2/3", "1/3", 0.25], ["O", "12i", 0.0257, 0.3929, 0.6516]], "relaxed_in": "r²SCAN", "before_relaxation": {"source": "a calculated one from the Alexandria database", "space_group": "P-31c", "cell": {"a": 5.7, "c": 11.262}, "sites": [["Ba", "2b", 0, 0, 0], ["Pa", "2c", "1/3", "2/3", 0.25], ["Mo", "2d", "2/3", "1/3", 0.25], ["O", "12i", 0.0216, 0.3895, 0.6522]]}}, "values": {"formation_energy_eV_per_atom": -3.037, "energy_above_hull_meV_per_atom": 131, "cohesive_energy_eV_per_atom": 6.49, "band_gap_eV": 0.36, "gap_is_direct": false, "least_direct_gap_eV": 0.39, "density_g_per_cm3": 6.1, "volume_Å3_per_atom": 16.94, "magnetic_order": "ferromagnetic", "kind_of_order_is_decided_in_this_method": false, "net_moment_μB_per_formula_unit": 1.0, "formation_energy_with_spin_orbit_eV_per_atom": -3.049, "band_gap_with_spin_orbit_eV": 0.36, "dimensions_of_bonding": 3, "is_polar": false, "nearest_neighbours_Å": {"Mo–O": 1.98, "Pa–O": 2.17, "Ba–O": 2.73}, "neighbours": {"Ba": "6 O at 2.73 Å [BaO₆ octahedron, angles 86 to 94°]", "Pa": "6 O at 2.17 Å [PaO₆ octahedron, angles 72 to 97°]", "Mo": "6 O at 1.98 Å [MoO₆ octahedron, angles 81 to 95°]", "O": "1 Mo at 1.98 Å, 1 Pa at 2.17 Å and 1 Ba at 2.73 Å"}, "shortest_distances_of_other_pairs_Å": {"Pa–Mo": 3.26}, "lowest_mixture_of_other_formulas": [{"formula": "BaPa2O6", "space_group": "P-3m1", "share_of_atoms": 0.5, "formation_energy_eV_per_atom": -3.792, "structure_is_by_analogy": true}, {"formula": "BaMoO4", "space_group": "I4_1/a", "share_of_atoms": 0.333, "formation_energy_eV_per_atom": -2.761, "structure_is_from": "the Materials Project"}, {"formula": "MoO2", "space_group": "P2_1/c", "share_of_atoms": 0.167, "formation_energy_eV_per_atom": -2.11, "structure_is_from": "the Materials Project"}], "energy_above_that_mixture_meV_per_atom": 131}, "notes_on_the_results": {"notes": ["Through its 6 O, Ba shares corners with 6 Pa and 6 Mo. Through its 6 O, Pa shares edges with 3 Mo, and corners with 6 Ba. Through its 6 O, Mo shares edges with 3 Pa, and corners with 6 Ba.", "The magnetic order is undecided, since the lowest states are too close to rank with confidence.", "The gap depends on the order: in r²SCAN and on the same k-points, another state, with opposed spins and no net moment, has a gap that is 0.06 eV wider.", "The band gap is indirect, from Γ to a point near k = (0.66, −0.33, 0.36). Both edges of the gap belong to the majority spin. The least direct gap within one spin lies at a point near k = (0.66, −0.33, 0.42). Here k is in the reciprocal axes of the conventional cell.", "Spin–orbit coupling changes the gap by at most a third, and on average narrows the direct gaps by under a third of the least one, so the bands are taken not to be inverted by it.", "Without a U, the gap in r²SCAN of a compound with moments on an open d shell can be several times too narrow."]}, "run_times": {"relaxation_and_ground_state": ["The learned potential PET-MAD, first guess at the structure, which DFT may not use (18 atoms): 12 s on 4 vCPUs (AMD EPYC).", "r²SCAN single point, 7 runs (18 atoms): from 23 s (75 k-points, spin-polarised, light settings) to 60 s (96 k-points, spin-polarised, light settings) on 4 vCPUs (Intel Xeon), summing to 4.5 min.", "r²SCAN single point, 7 runs (spin-polarised): from 16 s (18 atoms, 196 k-points) to 55 s (36 atoms, 48 k-points, light settings) on 16 vCPUs (Intel Xeon), summing to 3.8 min.", "r²SCAN relaxation (18 atoms, 75 k-points, spin-polarised, 5 steps): 23 s on 16 vCPUs (Intel Xeon).", "r²SCAN single point with band energies, 4 runs (18 atoms, spin-polarised): from 14 s (48 k-points, bands at 15 k-points) to 35 s (196 k-points, bands at 24 k-points) on 16 vCPUs (Intel Xeon), summing to 1.7 min.", "r²SCAN+SOC single point with band energies, 2 runs (18 atoms, 48 k-points): 35 s (bands at 15 k-points) and 44 s (with a search for the band edges over many further k-points) on 16 vCPUs (Intel Xeon).", "Together these used 2.2 vCPU-hours."]}}